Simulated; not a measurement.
{"what": "Modifying a surface, as before an etch: added Cl, on bare Au(100)", "coverage": "8 Cl atoms in the cell, which is 5.9 per nm², or 1/2 for each (1×1) cell of the unreconstructed face", "series": "The coverage changes, through 1, 4, 8, 12, 16 and 24 in the cell.", "method": "Plane-wave PAW DFT in our DFT code, with a smooth cutoff centred on 570 eV, a Γ-centred 3×3 mesh, a dipole correction, and Gaussian smearing of 0.2 eV, extrapolated to zero. Slabs and gases were relaxed in r²SCAN+rVV10. RPBE and rev-vdW-DF2 are single points on the r²SCAN+rVV10 structures and lattice, and of those only rev-vdW-DF2 has dispersion. The cell keeps the untreated lattice, so a modified layer can be strained. Energies have no zero-point, thermal or spin–orbit terms, and none is a barrier. Each slab's energy had a search for lower electronic states, spin-polarised ones included. Each gas is the lowest of a few shapes, in each functional's own lowest spin, which needn't be the measured ground state.", "starting_surface": "Au₈₀, over 134.5 Å². The slab was cut from the bulk crystal, with 5 atomic layers. The lowest 2 are held at the bulk's places. It lacks any reconstruction that needs a larger cell or another number of atoms, which the real clean face can have.", "search": "Basin hopping with short anneals, on the learned potentials PET-MAD-XS and PET-MAD-S (1.6), which have no spin, tried 18,273 structures, with the added atoms on the surface, in its bonds and beneath it. The lowest structures with other added elements were also tried here, first on a learned potential. The surface's own atoms could move, but none was added or lost. A structure didn't count if a molecule had come off, if two like added atoms had bonded, if one lay among the held atoms, or if it stood over 6 Å above the starting top. DFT calculated 16 of them and relaxed 5, with PET-MAD-S choosing the optimiser's steps. DFT ranked them without spin, apart from the few that had a search for lower states. The lowest in this cell needn't be the real surface's form, nor one that it can reach.", "known_errors": "This kind's check against measurements passed for structures, and missed for energies and levels. In r²SCAN+rVV10, 25 bond lengths of adatoms on metals, Si and Ge were off by a mean 1.3% (0.03 Å), and the commonest site was right in all 30 layers, though for I on Ni(100) the lowest structure was a rebuilt one, and not the measured overlayer. It overbound H, O, Cl and I on metals by a mean 12% of the bond to the free atom (0.41 eV in 14 cases, against a mark of 8%), and by 28% in the four with a halogen. On those 14, rev-vdW-DF2 erred by 12% and RPBE by 5%. They take the lowest calculated coverage, which can be below the measured one. In r²SCAN+rVV10, eight changes of a work function, ionisation energy or electron affinity were off by a mean 38% (0.51 eV, against a mark of 25%), and 11 of 12 measured signs were right. The largest error was 87% (2.6 eV), for O on diamond, where the search found a rebuilt layer that the real surface needn't have. Against nine measured enthalpies of reactions among main-group gases, the bare electronic energies were off by a mean 2% (0.16 eV) in r²SCAN+rVV10, 8% in RPBE, 5% in rev-vdW-DF2 and 2% in HSE06. Against four of tungsten's fluorides, which also lack spin–orbit coupling, r²SCAN+rVV10 overbound by a mean 7% (0.9 eV). Removal energies haven't been checked against measurements, and aren't etch rates. They can jump by several eV between coverages, with how well the hole heals. Of about 1,600 whose remaining atoms another calculation also reached, a fifth were over 10% lower with the rest in its lowest known form. RPBE's removal energies can be far below the others'. In one test each on Si, TiN and HfO₂, relaxing the slabs in RPBE at its own volume raised them by 1, 5 and 19% (up to 0.65 eV), which closed under a fifth of that difference. A second search, twice as hard and from another seed, ended over 0.05 eV a cell above or below the first in 3 of 78 plain overlayers, and in 33 of 76 rebuilt layers. Those 33 differed by a median 3% of the mean reaction energy (0.04 eV), and four by over 10%. On the same structures and one k-point, VASP differed from our DFT code by a mean 0.7% in both 173 reaction energies (0.01 eV) and 100 removal energies (0.03 eV).", "lowest_structure_in_r²SCAN+rVV10": "The added atoms lie on the surface, and break none of its back bonds.", "reaction_energies_eV (negative is downhill)": [{"reaction": "1/2 Cl₂(g) → Cl(surface)", "mean_from_the_starting_surface": {"r²SCAN+rVV10": -1.49, "RPBE": -0.77, "rev-vdW-DF2": -1.24}, "methods_on_its_sign": "they agree", "mean_from_4_to_8_in_the_cell": {"r²SCAN+rVV10": -1.39, "RPBE": -0.69, "rev-vdW-DF2": -1.16}}, {"reaction": "Cl(g) → Cl(surface)", "mean_from_the_starting_surface": {"r²SCAN+rVV10": -2.8, "RPBE": -2.06, "rev-vdW-DF2": -2.65}, "methods_on_its_sign": "they agree"}, {"reaction": "HCl(g) → Cl(surface) + 1/2 H₂(g)", "mean_from_the_starting_surface": {"r²SCAN+rVV10": -0.53, "RPBE": 0.14, "rev-vdW-DF2": -0.37}, "methods_on_its_sign": "they disagree, though the two with dispersion agree"}], "taking_off_an_atom": {"about": "The energy to take one atom of the surface into the gas, alone or with ligands from within 5 Å. PET-MAD-S ranked up to 12 unlike atoms that have enough within that reach, mostly with only their own and the nearest others, and DFT relaxed what the easiest of those left behind. That had no further search, so each value is an upper bound on its reaction's energy in this cell. A lone atom was taken from a modified site. Bonds and moves are net changes, since a like atom can drop into the hole. Only these products were tried.", "from_this_surface": [{"leaves_as": "Au(g)", "its_unpaired_electrons_in_r²SCAN+rVV10": 1, "energy_eV": {"r²SCAN+rVV10": 4.12, "RPBE": 2.59, "rev-vdW-DF2": 3.65}, "methods_on_the_sign": "they agree", "bonds_cut": {"Au–Au": 8, "Au–Cl": 1}, "atoms_tried": 1, "largest_move_of_the_rest_Å": 0.93}, {"leaves_as": "AuCl(g)", "its_unpaired_electrons_in_r²SCAN+rVV10": 0, "energy_eV": {"r²SCAN+rVV10": 3.68, "RPBE": 1.58, "rev-vdW-DF2": 3.12}, "methods_on_the_sign": "they agree", "bonds_cut": {"Au–Au": 8, "Au–Cl": 1}, "its_ligands": "It had 1 of its 1 ligand already.", "atoms_tried": 1, "largest_move_of_the_rest_Å": 0.28}, {"leaves_as": "AuCl₃(g)", "its_unpaired_electrons_in_r²SCAN+rVV10": 0, "energy_eV": {"r²SCAN+rVV10": 4.96, "RPBE": 2.08, "rev-vdW-DF2": 4.19}, "methods_on_the_sign": "they agree", "bonds_cut": {"Au–Cl": 5, "Au–Au": 8}, "its_ligands": "It had 1 of its 3 ligands, and took 2 from other atoms.", "atoms_tried": 1, "largest_move_of_the_rest_Å": 0.19}], "from_the_starting_surface": [{"leaves_as": "Au(g)", "its_unpaired_electrons_in_r²SCAN+rVV10": 1, "energy_eV": {"r²SCAN+rVV10": 4.23, "RPBE": 2.85, "rev-vdW-DF2": 3.81}, "methods_on_the_sign": "they agree", "bonds_cut": {"Au–Au": 8}, "atoms_tried": 1, "largest_move_of_the_rest_Å": 0.12}]}, "the_modified_layer": {"about": "All in r²SCAN+rVV10, as means over each group. For the surface's own atoms, two numbers are the values before and after the modification. Bonds are judged by distance. A back bond joins two of the starting surface's atoms, other than H and terminal groups, and counts as broken once it's 25% longer or another atom has gone into it. ICOHP (more negative for a stronger covalent bond, and not a bond energy) and the bond order ICOBI come from our DFT code's own, still provisional projection, and compare only between bonds of the same elements. Bader's charges are left out where their basins are in doubt. Löwdin's depend on the projection, and show only trends.", "added_atoms": [{"atoms": "8 Cl, bonded to 2 Au", "height_over_those_Å": 1.93, "Bader_charge_e": -0.38, "Löwdin_charge_e": -0.41, "Cl–Au": {"length_Å": 2.463, "ICOHP_eV": -1.65, "ICOBI": 0.27}}], "lowest_and_highest_added_atom_over_the_starting_top_Å": [1.94, 1.94], "mean_distance_to_the_nearest_like_added_atom_Å": {"Cl": 4.1}, "the_surface's_atoms": [{"atoms": "16 Au, bonded to 1 Cl of the added atoms", "rise_Å": 0.01, "Bader_charge_e": [-0.05, 0.16], "change_of_Löwdin_charge_e": 0.22, "back_bonds_an_atom": {"before": 8.0, "kept": 8.0}, "kept_back_bonds": {"to": "Au", "length_Å": [2.891, 2.895], "ICOHP_eV": [-0.71, -0.66], "ICOBI": [0.116, 0.104]}}], "broken_back_bonds_in_the_cell": 0}, "levels_eV": {"work_function_before_and_after": {"r²SCAN+rVV10": [5.12, 6.32], "RPBE": [4.85, 6.02], "rev-vdW-DF2": [5.31, 6.31]}, "its_change": {"r²SCAN+rVV10": 1.19, "RPBE": 1.17, "rev-vdW-DF2": 1.0}}, "other_structures": {"others_that_r²SCAN+rVV10_relaxed_to_within_0.01_to_0.2_eV_a_cell": 1, "some_with_other_sites_or_bonds (which needn't be the next lowest)": [{"r²SCAN+rVV10_energy_above_this_one_eV_a_cell": 0.46, "added_atoms": "8 Cl bonded to 2 Au. Broken bonds of the surface's own: 6."}]}, "structure": {"about": "Relaxed in r²SCAN+rVV10, in Cartesian Å, and without its 48 deepest atoms.", "cell": [[11.597, 0.0, 0.0], [0.0, 11.597, 0.0], [0.0, 0.0, 28.0]], "added": ["Cl 2.90 1.43 12.12", "Cl 8.70 7.23 12.12", "Cl 0.00 4.33 12.12", "Cl 0.00 10.13 12.12", "Cl 5.80 4.33 12.12", "Cl 5.80 10.13 12.12", "Cl 8.70 1.43 12.12", "Cl 2.90 7.23 12.12"], "others": ["Au 4.27 10.14 10.19", "Au 10.07 10.14 10.19", "Au 1.37 1.45 10.19", "Au 4.27 4.34 10.19", "Au 7.17 1.44 10.19", "Au 1.37 7.24 10.19", "Au 7.17 7.24 10.19", "Au 10.07 4.34 10.19", "Au 10.23 1.44 10.19", "Au 1.53 10.14 10.19", "Au 4.43 1.44 10.19", "Au 4.43 7.24 10.19", "Au 7.33 10.14 10.19", "Au 10.23 7.24 10.19", "Au 1.53 4.34 10.19", "Au 7.33 4.34 10.19", "Au 5.80 8.68 8.16", "Au 8.70 11.58 8.16", "Au 2.90 5.78 8.16", "Au 5.80 2.88 8.16", "Au 8.70 5.78 8.16", "Au 0.00 8.68 8.16", "Au 0.00 2.88 8.16", "Au 2.90 11.58 8.16", "Au 5.80 0.01 8.16", "Au 0.00 0.01 8.16", "Au 5.80 5.81 8.16", "Au 8.70 2.91 8.16", "Au 0.00 5.81 8.16", "Au 2.90 8.71 8.16", "Au 2.90 2.91 8.16", "Au 8.70 8.71 8.16"]}, "run_times": ["r²SCAN+rVV10 relaxation of the starting surface in our DFT code, with other functionals' single points (80 atoms): 1,830 s on 16 vCPUs (AMD EPYC).", "r²SCAN+rVV10 relaxations of a gas in our DFT code, with other functionals' single points, 7 runs (1 to 4 atoms): 29 to 2,242 s each on 8 vCPUs (AMD EPYC, AMD EPYC 9755).", "relaxations with the treatment undone, on the learned potential PET-MAD-S (1.6): 38 s on 32 vCPUs (AMD EPYC 9755).", "r²SCAN+rVV10 relaxations of the surfaces that products leave behind, in our DFT code, with other functionals' single points, 2 runs (79 to 87 atoms): 999 to 3,360 s each on 32 vCPUs (AMD EPYC).", "basin hopping on the learned potentials PET-MAD-XS and PET-MAD-S (1.6), 2 runs (88 atoms): 1,299 to 1,466 s each on 16 vCPUs (AMD EPYC, Intel Xeon).", "r²SCAN+rVV10 relaxations of a coverage's candidates in our DFT code, with other functionals' single points (88 atoms): 5,853 s on 32 vCPUs (Intel Xeon 6975P-C).", "relaxations with a learned potential, and not DFT, 2 runs (88 atoms): 1 s each on one shared H100."]}